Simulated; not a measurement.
{"formula": "Sr3Ni4In4", "space_group": "I-43m", "property": "plasma frequency and Fermi velocity", "method": {"name": "r²SCAN", "program": "The DFT code and BoltzTraP2 26.3.1", "known_error": "In our tests on 28 metals, its plasma frequencies missed the measured ones by 13% in the median and were mostly too high, most of all in the magnets Fe and FeSn, at 1.7 and 2.6 times the measured."}, "notes": ["BoltzTraP2 interpolated the bands from 220 irreducible k-points. The sums over the Fermi surface are at 300 K, without spin–orbit coupling. The plasma frequency is Drude's, unscreened. All electrons are taken to have one mean free path λ, which isn't calculated. Correlations that make electrons heavier are left out."], "structure": {"cell": {"a": 7.915}, "sites": [["Sr", "6b", 0, 0.5, 0.5], ["Ni", "8c", 0.1117, 0.1117, 0.1117], ["In", "8c", 0.298, 0.298, 0.298]], "relaxed_in": "r²SCAN", "starting_structure": "a calculated one, made by putting other elements into a structure from the Materials Project or the Crystallography Open Database and relaxing it with the learned potential PET-OMat"}, "values": {"plasma_frequency_eV": 2.62, "rms_fermi_velocity_1e5_m_per_s": 3.29, "resistivity_times_mean_free_path_1e-16_ohm_m2": 24.4}, "ground_state": {"method": "r²SCAN", "program": "dft", "energy_above_hull_meV_per_atom": 43, "magnetic_order": "none"}, "notes_on_the_results": {"notes": ["On their own k-mesh, these sums have 0.55 states per eV and atom at the Fermi level."]}, "run_times": {"this_property": ["r²SCAN single point with band energies, 2 runs (11 atoms, 6×6×6 k-mesh): 18 s (bands at 20 k-points) and 26 s (bands at 47 k-points) on 4 vCPUs (AMD EPYC).", "r²SCAN single point with band energies, 5 runs (11 atoms, 6×6×6 k-mesh): from 20 s (bands at 104 k-points) to 44 s (bands at 320 k-points) on 16 vCPUs (AMD EPYC), summing to 2.8 min.", "BoltzTraP2, band interpolation and Boltzmann transport, 4 runs (11 atoms, 7 bands): from 4 s (20 irreducible k-points) to 4 s (220 irreducible k-points) on 4 vCPUs (AMD EPYC), summing to 16 s.", "Together these used 49 vCPU-minutes."]}}